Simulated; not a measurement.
{"formula": "Mn3VSe8", "space_group": "R-3m", "property": "plasma frequency and Fermi velocity", "method": {"name": "r²SCAN+rVV10", "program": "The DFT code and BoltzTraP2 26.3.1", "known_error": "In our tests on 28 metals, its plasma frequencies missed the measured ones by 13% in the median and were mostly too high, most of all in the magnets Fe and FeSn, at 1.7 and 2.6 times the measured."}, "notes": ["BoltzTraP2 interpolated the bands from 111 irreducible k-points. The sums over the Fermi surface are at 300 K, without spin–orbit coupling. The plasma frequency is Drude's, unscreened. All electrons are taken to have one mean free path λ, which isn't calculated. Correlations that make electrons heavier are left out.", "These are the figures of the magnetic order that is given, and can change much with that order.", "The remaining notes are on the crystal's structure and ground state.", "Without a U, r²SCAN+rVV10 can turn an insulating sulfide or selenide with moments into a metal, as r²SCAN did GaV₄S₈ in our tests, though most such metals had no gap in HSE06 either.", "r²SCAN+rVV10 can give a metal moments that are too large, or that the real one lacks, and can choose the wrong order."], "structure": {"cell": {"a": 7.033, "c": 18.01}, "sites": [["Mn", "9d", 0.5, 0, 0.5], ["V", "3b", 0, 0, 0.5], ["Se", "6c", 0, 0, 0.2459], ["Se", "18h", 0.1658, 0.8342, 0.0868]], "relaxed_in": "r²SCAN+rVV10", "starting_structure": "a calculated one from the Alexandria database"}, "values": {"plasma_frequency_eV": 1.48, "rms_fermi_velocity_1e5_m_per_s": 2.51, "resistivity_times_mean_free_path_1e-16_ohm_m2": 64.7, "lowest_plasma_frequency_eV": 1.21, "highest_plasma_frequency_eV": 1.59, "resistivity_times_mean_free_path_along_best_axis_1e-16_ohm_m2": 54.3, "resistivity_times_mean_free_path_along_worst_axis_1e-16_ohm_m2": 104, "spin_polarisation_of_current_percent": 47}, "ground_state": {"method": "r²SCAN+rVV10", "program": "dft", "energy_above_hull_meV_per_atom": 14, "magnetic_order": "ferromagnetic"}, "notes_on_the_results": {"notes": ["The plasma frequency is 1.59 eV in the ab plane and 1.21 along c, with a root mean square of 1.48.", "The resistivity times λ is 54.3 × 10⁻¹⁶ Ω m² in the ab plane and 104 along c, with a harmonic mean of 64.7.", "The mean plasma frequency is 1.27 eV for the majority spin and 0.76 eV for the minority spin, which add in squares. In these sums the two spins have 0.25 and 0.04 states per eV and atom, with root-mean-square velocities of 2.31 and 3.61 × 10⁵ m/s. With one relaxation time, the current's spin polarisation is 47%, in favour of the majority spin."]}, "run_times": {"this_property": ["r²SCAN+rVV10 single point with band energies, 3 runs (12 atoms, 392 k-points, spin-polarised): from 27 s (bands at 44 k-points) to 66 s (bands at 320 k-points) on 16 vCPUs (AMD EPYC), summing to 2.0 min.", "BoltzTraP2, band interpolation and Boltzmann transport, 2 runs (12 atoms, 9 bands): 5 s (44 irreducible k-points) and 5 s (111 irreducible k-points) on 4 vCPUs (AMD EPYC).", "Together these used 33 vCPU-minutes."]}}